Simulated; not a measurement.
{"formula": "Mg14ZnCrO16", "space_group": "Pmmm", "property": "band gap and magnetic moments under pressure", "method": {"name": "r²SCAN+U (U = 1 eV on Cr), from cells of slightly less and more volume with the shape and atoms relaxed, at 0 K", "program": "dft", "known_error": "In our tests of r²SCAN on nine mostly stiff crystals without moments, the gap's dE/d ln V was on average 1.0 eV from the measured one and its dE/dP 7 meV per GPa, though a soft crystal's error per GPa can be many times that, and those tests say nothing of a magnet's slopes."}, "notes": ["The remaining notes are on the crystal's structure and ground state.", "In our tests on oxides, the gap in r²SCAN with a U missed measured ones by 0.5 eV on average, and was about as often too wide as too narrow.", "r²SCAN+U can choose the wrong magnetic order, or give one to a crystal that really has none.", "With a U, an order of the d orbitals can distort a crystal far more than it really does."], "caution": "The crystal's structure or ground state is in some doubt; see the notes after the results.", "values": {"gap_slope_with_pressure_meV_per_GPa": -6.3, "gap_slope_with_log_volume_eV": 1.05, "least_direct_gap_slope_with_log_volume_eV": null, "log_moment_slope_with_log_volume": 0.05, "hydrostatic_bulk_modulus_GPa": 167}, "structure": {"cell": {"a": 4.213, "b": 8.375, "c": 8.544}, "sites": [["Mg", "1a", 0, 0, 0], ["Mg", "1g", 0, 0.5, 0.5], ["Mg", "2o", 0.5, 0.2498, 0], ["Mg", "2p", 0.5, 0.2496, 0.5], ["Mg", "2s", 0.5, 0, 0.2499], ["Mg", "2t", 0.5, 0.5, 0.2538], ["Mg", "4u", 0, 0.2507, 0.2522], ["Zn", "1c", 0, 0, 0.5], ["Cr", "1e", 0, 0.5, 0], ["O", "1b", 0.5, 0, 0], ["O", "1d", 0.5, 0, 0.5], ["O", "1f", 0.5, 0.5, 0], ["O", "1h", 0.5, 0.5, 0.5], ["O", "2m", 0, 0.2517, 0], ["O", "2n", 0, 0.249, 0.5], ["O", "2q", 0, 0, 0.2444], ["O", "2r", 0, 0.5, 0.2642], ["O", "4v", 0.5, 0.2498, 0.2497]], "relaxed_in": "r²SCAN+U (U = 1 eV on Cr)", "starting_structure": "a calculated one from the Materials Project"}, "ground_state": {"method": "r²SCAN+U", "program": "dft", "energy_above_hull_meV_per_atom": 54, "band_gap_eV": 0.85, "magnetic_order": "ferromagnetic", "kind_of_order_is_decided_in_this_method": false}, "notes_on_the_results": {"notes": ["With 2% less and more volume (steps of 0.02 in ln V), and the shape and atoms relaxed, in the same magnetic order, the pressure changes by +3.48 and −3.20 GPa, which is a bulk modulus of 167 GPa. Each 1% of volume changes a by 0.32%, b by 0.30% and c by 0.38%.", "The r²SCAN+U gap changes by −25 meV when squeezed and by +17 meV when stretched, so dE/d ln V is 1.05 eV and dE/dP is −6.3 meV per GPa.", "The least direct gap is given no slope, since the cell folds the bands of a smaller one.", "The integral of the spin density's size, which is 0.13 μB per atom, changes by −0.09% when squeezed and by +0.09% when stretched, so d ln m/d ln V is 0.05. The net moment doesn't change.", "The remaining notes are on the crystal's structure and ground state.", "The crystal's relaxation began in space group P4/mmm with 32 atoms in the primitive cell, and didn't keep that symmetry.", "The magnetic order is undecided, since the lowest states are too close to rank with confidence."]}, "run_times": {"this_property": ["r²SCAN+U relaxation in a fixed cell, 6 runs (32 atoms, 144 k-points, spin-polarised): from 31 s to 1.7 min (both of those: 4 steps) on 16 vCPUs, summing to 6.3 min.", "r²SCAN+U single point with band energies, 3 runs (32 atoms, 144 k-points, bands at 51 k-points, spin-polarised): 47 to 85 s each on 16 vCPUs (Intel Xeon), summing to 3.6 min.", "Together these used 2.6 vCPU-hours."]}}